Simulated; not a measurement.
{"formula": "CrNi6Zn3", "space_group": "P2_1/m", "property": "Bader charges", "method": {"name": "r²SCAN, with Bader's analysis of the density", "program": "our DFT code", "known_error": "In our tests on over 100 crystals, our DFT code's and VASP's mean charges of an element differed by 0.01 e in the median, and by about 0.3 e at most, in perchlorates, where our DFT code's match a calculation with all the electrons."}, "notes": ["Sites are numbered by element in the order of the structure's list, and are given only where an element's atoms differ by 0.05 e or more.", "A Bader charge is not an oxidation state: in a salt it's usually smaller, and in an alloy it also counts how the atoms share the space.", "Our own script averages the atoms' charges, and gives any maximum of the density on a bond between two like atoms of a non-metal or metalloid to those atoms.", "Electrons between the atoms, as in an electride, count as an atom's unless the density has a maximum there.", "The remaining notes are on the crystal's structure and ground state.", "r²SCAN puts the magnetic metals Cr, Fe and Co too low in energy beside many of their compounds, so one that has been made can seem unstable, most of all where that element is among its competing phases.", "r²SCAN can give a metal moments that are too large, or that the real one lacks, and can choose the wrong order."], "caution": "The crystal's structure or ground state is in some doubt; see the notes after the results.", "structure": {"cell": {"a": 7.723, "b": 3.654, "c": 8.071, "beta": 93.37}, "sites": [["Cr", "2e", 0.0508, 0.25, 0.3991], ["Ni", "2e", 0.15, 0.25, 0.7044], ["Ni", "2e", 0.3497, 0.25, 0.303], ["Ni", "2e", 0.5505, 0.25, 0.8971], ["Ni", "2e", 0.7484, 0.25, 0.4991], ["Ni", "2e", 0.8507, 0.25, 0.7946], ["Ni", "2e", 0.9513, 0.25, 0.0966], ["Zn", "2e", 0.2483, 0.25, 0.0106], ["Zn", "2e", 0.4491, 0.25, 0.6016], ["Zn", "2e", 0.6512, 0.25, 0.1952]], "relaxed_in": "r²SCAN", "starting_structure": "a calculated one from the Alexandria database"}, "values": {"mean_charges_e": {"Cr": 0.75, "Ni": -0.24, "Zn": 0.23}, "charges_of_unlike_sites_e": {"Ni1": -0.33, "Ni2": -0.23, "Ni3": -0.2, "Ni4": -0.34, "Ni5": -0.14, "Ni6": -0.2, "Zn1": 0.26, "Zn2": 0.21, "Zn3": 0.22}, "mean_basin_volumes_Å3": {"Cr": 10.2, "Ni": 11.8, "Zn": 11.0}}, "ground_state": {"method": "r²SCAN", "program": "our DFT code", "energy_above_hull_meV_per_atom": 34, "magnetic_order": "antiferromagnetic"}, "notes_on_the_results": {"notes": ["The remaining notes are on the crystal's structure and ground state.", "The crystal's relaxation moved far from the starting structure."]}, "run_times": {"this_property": ["Our DFT code, r²SCAN single point with Bader charges (40 atoms, 192 k-points, spin-polarised): 12 min on 16 vCPUs (Intel Xeon)."]}}